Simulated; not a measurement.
{"formula": "Ac6CrSi2S14", "space_group": "P1", "property": "electric field gradients and quadrupole couplings", "method": {"name": "r²SCAN+rVV10", "program": "dft", "known_error": "In our tests on 74 crystals, none a known magnet or with a U, 83 quadrupole couplings lay typically 10% from the measured ones, but small ones can be far off, and in four salts with nearly degenerate d orbitals Fe's Mössbauer splittings were mostly 1.6 to 3 times too large."}, "notes": ["The gradients are for atoms at rest. Vzz is the tensor's principal value of largest size. A coupling is the size of eQVzz/h, for the isotope's tabulated quadrupole moment Q (Stone, IAEA, INDC(NDS)-0833, 2021). A site's number counts its element's sites in the structure's order.", "The gradients are those of the magnetic state, whose order, uneven filling of the orbitals or slight distortion can give a site a gradient or an asymmetry that the structure's symmetry forbids. Where it makes a site's atoms differ, the largest is given. An NQR line leaves out the hyperfine field of that order, which would split it.", "The values leave out spin–orbit coupling.", "The remaining notes are on the crystal's structure and ground state.", "Without a U, the gap in r²SCAN+rVV10 of a compound with moments on an open d shell can be several times too narrow.", "r²SCAN+rVV10 can choose the wrong magnetic order, or give one to a crystal that really has none."], "caution": "Some of these results are doubtful; see the notes after them.", "values": {"sites": {"Cr": {"Vzz_1e21_V_per_m2": -5.13, "asymmetry": 0.05, "isotope": "53Cr", "quadrupole_coupling_size_MHz": 18.6, "highest_NQR_line_MHz": 9.3}, "Ac1": {"Vzz_1e21_V_per_m2": 20.2, "asymmetry": 0.78}, "Ac2": {"Vzz_1e21_V_per_m2": 18.2, "asymmetry": 0.64}, "Ac3": {"Vzz_1e21_V_per_m2": -18.3, "asymmetry": 0.88}, "Ac4": {"Vzz_1e21_V_per_m2": 23.4, "asymmetry": 0.85}, "Ac5": {"Vzz_1e21_V_per_m2": -22.8, "asymmetry": 0.61}, "Ac6": {"Vzz_1e21_V_per_m2": 21.4, "asymmetry": 0.83}, "Si1": {"Vzz_1e21_V_per_m2": -1.0, "asymmetry": 0.4}, "Si2": {"Vzz_1e21_V_per_m2": -0.69, "asymmetry": 0.09}, "S1": {"Vzz_1e21_V_per_m2": 4.03, "asymmetry": 0.58, "Vzz_axis": "towards a neighbouring Cr", "isotope": "33S", "quadrupole_coupling_size_MHz": 6.76, "highest_NQR_line_MHz": 3.56}, "S2": {"Vzz_1e21_V_per_m2": 3.96, "asymmetry": 0.06, "Vzz_axis": "towards a neighbouring Cr", "isotope": "33S", "quadrupole_coupling_size_MHz": 6.64, "highest_NQR_line_MHz": 3.32}, "S3": {"Vzz_1e21_V_per_m2": 2.19, "asymmetry": 0.42, "Vzz_axis": "at 31° to its shortest bond (to Cr)", "isotope": "33S", "quadrupole_coupling_size_MHz": 3.67, "highest_NQR_line_MHz": 1.89}, "S4": {"Vzz_1e21_V_per_m2": 10.5, "asymmetry": 0.13, "Vzz_axis": "towards a neighbouring Si", "isotope": "33S", "quadrupole_coupling_size_MHz": 17.6, "highest_NQR_line_MHz": 8.83}, "S5": {"Vzz_1e21_V_per_m2": 10.5, "asymmetry": 0.06, "Vzz_axis": "towards a neighbouring Si", "isotope": "33S", "quadrupole_coupling_size_MHz": 17.7, "highest_NQR_line_MHz": 8.84}, "S6": {"Vzz_1e21_V_per_m2": 10.8, "asymmetry": 0.13, "Vzz_axis": "towards a neighbouring Si", "isotope": "33S", "quadrupole_coupling_size_MHz": 18.1, "highest_NQR_line_MHz": 9.07}, "S7": {"Vzz_1e21_V_per_m2": 9.28, "asymmetry": 0.04, "Vzz_axis": "along a (towards a neighbouring Si)", "isotope": "33S", "quadrupole_coupling_size_MHz": 15.6, "highest_NQR_line_MHz": 7.79}, "S8": {"Vzz_1e21_V_per_m2": 2.19, "asymmetry": 0.68, "Vzz_axis": "at 31° to its shortest bond (to Cr)", "isotope": "33S", "quadrupole_coupling_size_MHz": 3.67, "highest_NQR_line_MHz": 1.97}, "S9": {"Vzz_1e21_V_per_m2": 4.11, "asymmetry": 0.69, "Vzz_axis": "towards a neighbouring Cr", "isotope": "33S", "quadrupole_coupling_size_MHz": 6.89, "highest_NQR_line_MHz": 3.71}, "S10": {"Vzz_1e21_V_per_m2": 4.08, "asymmetry": 0.2, "Vzz_axis": "towards a neighbouring Cr", "isotope": "33S", "quadrupole_coupling_size_MHz": 6.85, "highest_NQR_line_MHz": 3.44}, "S11": {"Vzz_1e21_V_per_m2": 10.7, "asymmetry": 0.06, "Vzz_axis": "towards a neighbouring Si", "isotope": "33S", "quadrupole_coupling_size_MHz": 18.0, "highest_NQR_line_MHz": 8.99}, "S12": {"Vzz_1e21_V_per_m2": 9.57, "asymmetry": 0.04, "Vzz_axis": "along a (towards a neighbouring Si)", "isotope": "33S", "quadrupole_coupling_size_MHz": 16.1, "highest_NQR_line_MHz": 8.03}, "S13": {"Vzz_1e21_V_per_m2": 10.5, "asymmetry": 0.05, "Vzz_axis": "towards a neighbouring Si", "isotope": "33S", "quadrupole_coupling_size_MHz": 17.6, "highest_NQR_line_MHz": 8.81}, "S14": {"Vzz_1e21_V_per_m2": 10.4, "asymmetry": 0.02, "Vzz_axis": "towards a neighbouring Si", "isotope": "33S", "quadrupole_coupling_size_MHz": 17.5, "highest_NQR_line_MHz": 8.74}}}, "structure": {"cell": {"a": 5.846, "b": 10.53, "c": 10.697, "alpha": 119.15, "beta": 90.5, "gamma": 90.1}, "sites": [["Cr", "1a", 0, 0, 0], ["Ac", "1a", 0.2567, 0.2395, 0.3655], ["Ac", "1a", 0.263, 0.6448, 0.879], ["Ac", "1a", 0.2658, 0.1183, 0.7669], ["Ac", "1a", 0.7492, 0.3563, 0.1224], ["Ac", "1a", 0.7517, 0.8847, 0.2373], ["Ac", "1a", 0.7565, 0.7595, 0.6368], ["Si", "1a", 0.3327, 0.6699, 0.3327], ["Si", "1a", 0.8433, 0.3315, 0.6703], ["S", "1a", 0.2283, 0.2306, 0.0808], ["S", "1a", 0.2288, 0.9243, 0.1535], ["S", "1a", 0.2481, 0.8277, 0.7424], ["S", "1a", 0.4655, 0.5979, 0.1229], ["S", "1a", 0.4684, 0.5253, 0.4007], ["S", "1a", 0.4678, 0.8829, 0.4699], ["S", "1a", 0.4836, 0.3343, 0.6719], ["S", "1a", 0.7496, 0.1754, 0.2604], ["S", "1a", 0.7697, 0.0737, 0.8465], ["S", "1a", 0.7708, 0.7703, 0.9244], ["S", "1a", 0.9732, 0.1183, 0.5339], ["S", "1a", 0.9737, 0.6665, 0.3303], ["S", "1a", 0.9758, 0.4745, 0.5995], ["S", "1a", 0.9776, 0.4047, 0.8807]], "relaxed_in": "r²SCAN+rVV10", "starting_structure": "a guess, made by putting other elements into another crystal's structure, and relaxing or resizing it with learned potentials"}, "ground_state": {"method": "r²SCAN+rVV10", "program": "dft", "energy_above_hull_meV_per_atom": 0, "magnetic_order": "antiferromagnetic"}, "notes_on_the_results": {"notes": ["By Löwdin's projections, S11's p orbital along the axis of Vzz holds 1.35 electrons, and the two across it 1.64 each on average; S5's p orbital along the axis of Vzz holds 1.35 electrons, and the two across it 1.64 each on average; S6's p orbital along the axis of Vzz holds 1.35 electrons, and the two across it 1.64 each on average. These counts move charge from anions to cations, so they compare only between sites with like neighbours, and to about 0.03 electron. In our tests such counts followed large changes of a gradient, but not always those of about 10%.", "We haven't compared a gradient at Ac1, Ac2, Ac3, Ac4, Ac5 and Ac6 with measurement, so the known error doesn't cover it.", "Where the asymmetry is near 1, Vzz's sign and axis say little.", "The remaining notes are on the crystal's structure and ground state.", "The crystal's relaxation began in space group P3 with 23 atoms in the primitive cell, and didn't keep that symmetry."]}, "run_times": {"this_property": ["r²SCAN+rVV10 single point with electric field gradients (46 atoms, 48 k-points, spin-polarised): 2.8 min on 16 vCPUs (AMD EPYC).", "r²SCAN+rVV10 single point (46 atoms, 48 k-points, spin-polarised): 9.3 min on 16 vCPUs (Intel Xeon).", "Together these used 3.2 vCPU-hours."]}}